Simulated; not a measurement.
{"formula": "K2HAsO4·6H2O", "space_group": "Cc", "property": "piezoelectric response", "method": {"name": "r²SCAN, from the Berry phases and stresses of strained cells, the Born charges and the vibrations at Γ, at 0 K", "program": "dft", "known_error": "In our tests of r²SCAN on three crystals like wurtzite, d₃₃ was 2 to 20% from the measured one, and a soft crystal's coefficients, or those whose electrons' and atoms' parts largely cancel, can be much further off."}, "notes": ["The H nuclei's zero-point motion is left out, and can change the response greatly where a hydrogen bond is short or a group of atoms turns easily.", "The coefficients are the independent ones of one domain, in Voigt's notation, with x along a and y in the plane of a and b. e is for a held strain, and d for a free crystal. Both change sign in the inverted crystal.", "The remaining notes are on the crystal's structure and ground state.", "The gap in r²SCAN is typically 20 to 30% too narrow, by our tests."], "caution": "Some of these results are doubtful; see the notes after them.", "structure": {"cell": {"a": 9.191, "b": 9.359, "c": 12.602, "beta": 94.16}, "sites": [["K", "4a", 0, 0.1312, 0], ["K", "4a", 0.1235, 0.2521, 0.7133], ["H", "4a", 0.0234, 0.0426, 0.2749], ["H", "4a", 0.0865, 0.2119, 0.4627], ["H", "4a", 0.158, 0.4565, 0.4626], ["H", "4a", 0.2085, 0.4835, 0.0776], ["H", "4a", 0.2255, 0.1249, 0.4848], ["H", "4a", 0.2642, 0.3293, 0.9481], ["H", "4a", 0.2855, 0.1393, 0.1616], ["H", "4a", 0.3038, 0.1367, 0.3339], ["H", "4a", 0.3362, 0.143, 0.0469], ["H", "4a", 0.3594, 0.2079, 0.8979], ["H", "4a", 0.3678, 0.4692, 0.2637], ["H", "4a", 0.3983, 0.0633, 0.64], ["H", "4a", 0.4267, 0.0346, 0.3831], ["As", "4a", 0.0802, 0.339, 0.2497], ["O", "4a", 0.026, 0.3651, 0.3735], ["O", "4a", 0.1303, 0.141, 0.5121], ["O", "4a", 0.1486, 0.1741, 0.237], ["O", "4a", 0.1866, 0.4701, 0.2107], ["O", "4a", 0.2373, 0.4944, 0.004], ["O", "4a", 0.2632, 0.2288, 0.9241], ["O", "4a", 0.3665, 0.1093, 0.1187], ["O", "4a", 0.3804, 0.1277, 0.3917], ["O", "4a", 0.4214, 0.1637, 0.6629], ["O", "4a", 0.4681, 0.4586, 0.295]], "relaxed_in": "r²SCAN", "starting_structure": "a calculated one from the Materials Project"}, "values": {"largest_longitudinal_e_C_per_m2": 0.2, "largest_longitudinal_d_pC_per_N": null, "largest_shear_d_pC_per_N": null, "size_of_hydrostatic_d_pC_per_N": 2.7, "largest_longitudinal_g_mV_m_per_N": null, "largest_thickness_coupling_k2_percent": null, "largest_shear_thickness_coupling_k2_percent": null, "largest_clamped_film_e31f_C_per_m2": 0.2, "largest_harvesting_figure_GPa": 0.8, "e_C_per_m2": {"e11": 0.12, "e12": 0.0, "e13": 0.09, "e15": -0.03, "e24": 0.09, "e26": 0.01, "e31": -0.01, "e32": 0.1, "e33": -0.05, "e35": 0.12}, "d_pC_per_N": null, "elastic_constants_GPa": {"C11": 39.1, "C12": 20.2, "C13": 17.9, "C22": 32.5, "C23": 18.1, "C33": 38.7, "C44": 7.5, "C55": 8.0, "C66": 10.7, "C15": 1.6, "C25": -0.9, "C35": -0.5, "C46": 1.4}}, "ground_state": {"method": "r²SCAN", "program": "dft", "energy_above_hull_meV_per_atom": 0, "magnetic_order": "none"}, "notes_on_the_results": {"notes": ["The longitudinal e is largest in size along (x, y, z) = (−0.69, 0.00, 0.73), at −0.20 C/m². Of that, −0.03 comes from the electrons with the atoms held, and −0.17 from the atoms' shifts, to which the vibration at 3224 cm⁻¹ (94% H, by kinetic energy) gives −0.10.", "The coupling k² of a plate's longitudinal thickness vibration is too unsure to count as a result, since a strain or a vibration is so soft that a small error in its stiffness would change it by more than a quarter. A shear thickness vibration's k² is too unsure to count as a result, since a small error in the forces would change it by more than a quarter.", "In a film that its substrate holds in the plane, the transverse coefficient e₃₁,f, which is the charge on its faces for a stretch in the plane, is up to 0.20 C/m² in size, with the film's normal along (x, y, z) = (−0.48, 0.00, 0.88). With that normal, e₃₁,f is +0.20 C/m² for a stretch along (x, y, z) = (0.00, 1.00, 0.00), against +0.13 for one across that. Of the +0.20, +0.09 comes from the electrons with the atoms held, and +0.11 from the atoms' shifts, to which the vibration at 116 cm⁻¹ (47% O and 45% K, by kinetic energy) gives +0.10. The harvesting figure e₃₁,f²/ε is up to 0.80 GPa, with the normal along (x, y, z) = (−0.46, 0.00, 0.89), where the film's relative permittivity is 5.9.", "The strain coefficients d are too unsure to count one by one, since together they would change by more than a quarter with C₁₁, C₂₂, … C₆₆ each 1 GPa stiffer and the vibrations stiffer by their likely error. Most of that change comes from the vibrations, the lowest of which is at 42 cm⁻¹. So stiffened, the largest longitudinal d would be 8.2 pC/N, a plate's largest voltage coefficient g would be 161 mV m/N and the largest shear coefficient would be 14.4 pC/N. The hydrostatic coefficient, which is the polarisation that an equal pressure on all sides gives, is less sensitive, and is 2.7 pC/N in size.", "Those oversensitive figures came out as follows: the longitudinal k² 2.2%, the shear k² 5.2%, the largest longitudinal d 12.2 pC/N, a plate's largest g 218.6 mV m/N and the largest shear coefficient 19.9 pC/N."]}, "run_times": {"this_property": ["r²SCAN DFPT Γ-point phonons, permittivity and Born charges with their ground state (52 atoms, 18 k-points, further k-points of its own for the field's response): 6.6 min on 16 vCPUs (Intel Xeon).", "r²SCAN single point with Berry-phase polarisation, 9 runs (52 atoms, 32 k-points): 14 to 37 s each on 16 vCPUs (Intel Xeon), summing to 3.2 min.", "Together these used 2.6 vCPU-hours."]}}